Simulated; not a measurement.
{"formula": "Mn24Fe5", "space_group": "Fmm2", "property": "relaxed structure and formation energy", "method": {"name": "r²SCAN", "program": "dft", "known_error": "On magnetic metals in our tests, it missed measured formation enthalpies by 0.08 eV per atom and volumes by 2% on average. Its competing phases and elements may have used any of our builds. Put on one zero, their energies agreed within 0.13 meV per atom in nine of ten, but about one magnetic run in fifty ended in another state."}, "notes": ["A learned potential took the relaxation's first steps, and DFT finished it. No distortion of lower symmetry was looked for, except any that an order of spins or orbitals brings, so the crystal may be unstable against one.", "The hull is built from a list of measured and predicted phases of these elements, in the same method. Most of those were relaxed by a learned potential and then loosely by DFT, which in a few left the potential's cell as it was.", "In our tests the cohesive energies of 22 transition metals missed by 0.4 eV per atom on average, and a compound carries its elements' errors in proportion.", "The states at the Fermi level are averaged over about 0.1 eV.", "A label such as Mn1 counts that element's sites, in the structure's order.", "The formation energy is relative to antiferromagnetic δ-Mn (lower in r²SCAN than its usual form) and ferromagnetic bcc Fe.", "Our list of phases has no other structure of this formula, so none was compared.", "r²SCAN puts the magnetic metals Cr, Fe and Co too low in energy beside many of their compounds, so one that has been made can seem unstable, most of all where that element is among its competing phases. In our tests, the formation energies of CoSb, Co₂P, Zr₂Co, HfCo₂, FeGe, FeSi and Cr₃Si lay about 0.1 to 0.2 eV per atom above measured ones, but those of Pt's alloys with Cr or Fe (CrPt₃, FePt, FePt₃ and Fe₃Pt) lay about as far below.", "r²SCAN can give a metal moments that are too large, or that the real one lacks, and can choose the wrong order.", "r²SCAN's large moments on Mn made several metals' volumes over 5% too large in our tests."], "caution": "Some of these results are doubtful; see the notes after them.", "values": {"formation_energy_eV_per_atom": 0.12, "energy_above_hull_meV_per_atom": 120, "cohesive_energy_eV_per_atom": 3.36, "band_gap_eV": 0.0, "states_at_fermi_level_per_eV_per_atom": 0.82, "unenhanced_sommerfeld_coefficient_mJ_per_K2_per_mol_of_atoms": 1.93, "density_g_per_cm3": 6.69, "volume_Å3_per_atom": 13.67, "magnetic_order": "antiferromagnetic", "kind_of_order_is_decided_in_this_method": false, "net_moment_μB_per_formula_unit": 0.0, "dimensions_of_bonding": 3, "is_polar": true, "nearest_neighbours_Å": {"Mn–Mn": 2.33, "Mn–Fe": 2.59, "Fe–Fe": 2.67}, "neighbours": {"Mn1": "8 Mn at 2.41 to 2.87 Å and 3 Fe (2 at 2.70 and 1 at 2.81 Å)", "Mn2 and Mn4": "11 Mn at 2.49 to 2.90 Å and 2 Fe (1 at 2.59 to 2.65 and 1 at 3.11 to 3.13 Å)", "Mn3": "8 Mn at 2.45 to 2.90 Å and 4 Fe (2 at 2.66, 1 at 2.70 and 1 at 3.09 Å) [distorted icosahedron]", "Mn5 and Mn7": "8 Mn at 2.33 to 2.73 Å and 4 Fe at 2.74 to 3.18 Å [distorted icosahedron]", "Mn6 and Mn8": "11 Mn at 2.48 to 2.83 Å and 2 Fe (1 at 2.72 to 2.75 and 1 at 3.10 to 3.11 Å)", "Fe1": "4 Fe (2 at 2.67 and 2 at 2.88 Å) and 12 Mn at 2.70 to 2.91 Å", "Fe2": "15 Mn (9 at 2.65 to 2.76 and 6 at 3.10 to 3.26 Å) and 1 Fe at 2.67 Å", "Fe3": "15 Mn at 2.59 to 3.11 Å and 1 Fe at 2.88 Å"}, "lowest_mixture_of_other_formulas": [{"formula": "Mn", "share_of_atoms": 0.828}, {"formula": "Fe", "share_of_atoms": 0.172}], "energy_above_that_mixture_meV_per_atom": 120}, "structure": {"cell": {"a": 13.152, "b": 13.225, "c": 9.117}, "sites": [["Mn", "8c", 0, 0.0913, 0], ["Mn", "8c", 0, 0.1471, 0.2648], ["Mn", "8d", 0.0935, 0, 0.4576], ["Mn", "8d", 0.1446, 0, 0.1944], ["Mn", "16e", 0.098, 0.1847, 0.8212], ["Mn", "16e", 0.1586, 0.2009, 0.0893], ["Mn", "16e", 0.1878, 0.0975, 0.6404], ["Mn", "16e", 0.1995, 0.1604, 0.3742], ["Fe", "4a", 0, 0, 0.7216], ["Fe", "8c", 0, 0.1654, 0.5544], ["Fe", "8d", 0.1739, 0, 0.9133]], "relaxed_in": "r²SCAN", "before_relaxation": {"source": "a calculated one from the Alexandria database", "space_group": "I-43m", "cell": {"a": 8.6}, "sites": [["Mn", "24g", 0.0893, 0.0893, 0.2844], ["Mn", "24g", 0.1436, 0.1436, 0.5352], ["Fe", "2a", 0, 0, 0], ["Fe", "8c", 0.3194, 0.3194, 0.3194]]}}, "notes_on_the_results": {"notes": ["The crystal's relaxation began in space group I-43m with 29 atoms in the primitive cell, and didn't keep that symmetry.", "The magnetic order is undecided, since the lowest states are too close to rank with confidence.", "A non-collinear magnetic order, of which none was calculated, is likely to be lower."]}, "run_times": {"relaxation_and_ground_state": ["The learned potential PET-OMat, first guess at the structure, which DFT may not use (29 atoms): 11 s on 4 vCPUs (AMD EPYC).", "r²SCAN single point, 2 runs (spin-polarised): 2.1 min (29 atoms, 3×3×3 k-mesh) and 28 min (58 atoms, 54 k-points, light settings) on 4 vCPUs (Intel Xeon 6975P-C).", "r²SCAN single point, 6 runs (29 atoms, 5×5×5 k-mesh, spin-polarised, light settings): 2.1 to 18 min each on 16 vCPUs, summing to 48 min.", "r²SCAN single point, 34 runs (spin-polarised, light settings): from 3.3 min to 32 min (both of those: 29 atoms, 5×5×5 k-mesh) on 32 vCPUs, summing to 6.3 h.", "r²SCAN single point, 23 runs (29 atoms, 5×5×5 k-mesh, spin-polarised, light settings): 84 s to 16 min each on one H100 GPU, summing to 2.0 h.", "r²SCAN relaxation, 2 runs (29 atoms, 5×5×5 k-mesh, spin-polarised): 2.5 min (8 steps) and 5.4 min (9 steps) on 4 vCPUs.", "r²SCAN relaxation, 3 runs (29 atoms, 5×5×5 k-mesh, spin-polarised): from 10 s (8 steps) to 17 s (9 steps) on one H100 GPU, summing to 42 s.", "r²SCAN relaxation, 4 runs (spin-polarised): from 4.0 min (29 atoms, 5×5×5 k-mesh, 11 steps) to 9.3 min (29 atoms, 5×5×5 k-mesh, 17 steps) on 16 vCPUs, summing to 29 min.", "r²SCAN single point, 15 runs (spin-polarised): from 21 s to 5.2 min (both of those: 29 atoms, 5×5×5 k-mesh, light settings) on 16 vCPUs, summing to 27 min.", "r²SCAN single point, 24 runs (spin-polarised): from 37 s to 6.3 min (both of those: 29 atoms, 5×5×5 k-mesh, light settings) on 4 vCPUs, summing to 46 min.", "r²SCAN single point, 5 runs (spin-polarised): from 4 s (29 atoms, 5×5×5 k-mesh, light settings) to 10 s (29 atoms, 252 k-points) on one H100 GPU, summing to 32 s.", "r²SCAN single point, with its SCF unconverged, 13 runs (spin-polarised, light settings): from 14 min (29 atoms, 5×5×5 k-mesh) to 95 min (58 atoms, 108 k-points) on 4 vCPUs, summing to 7.8 h.", "r²SCAN single point, with its SCF unconverged, 34 runs (29 atoms, 5×5×5 k-mesh, spin-polarised, light settings): 5.8 to 34 min each on 16 vCPUs, summing to 7.5 h.", "r²SCAN single point with band energies (58 atoms, 108 k-points, bands at 76 k-points, spin-polarised): 13 s on one H100 GPU.", "Together these used 386 vCPU-hours and 2.0 h of an H100."]}}